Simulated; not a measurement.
{"formula": "Cu2Au2Se7", "space_group": "P-1", "property": "effective masses", "method": {"name": "r²SCAN+rVV10 without spin–orbit coupling or phonons, as the bare bands' conductivity masses, averaged over each edge's carriers at 300 K", "program": "The DFT code and BoltzTraP2 26.3.1"}, "notes": ["A carrier's mass is the harmonic mean over directions.", "The distance to the next band is the least at one k-point, among the states within 0.1 eV of the edge.", "Spin–orbit coupling on its heavy atoms can change the masses markedly.", "Coordinates of k are in the reciprocal axes of the conventional cell.", "The remaining notes are on the crystal's structure and ground state.", "r²SCAN+rVV10 puts Cu's and Ag's filled d levels too high, so such a compound's gap is typically 0.6 to 1.1 eV too narrow, and can close."], "caution": "Some of these results are doubtful; see the notes after them.", "values": {"electron_mass_mₑ": 0.6, "electron_masses_by_direction_mₑ": {"at 11° from c": 0.35, "at 21° from the normal to the ac plane": 0.64, "at 21° from [1−10]": 1.8}, "electron_density_of_states_mass_mₑ": 1.1, "effective_density_of_conduction_states_at_300_K_per_cm3": 3e+19, "conduction_bottom_at": "near k = (0.25, −0.13, 0.13)", "distance_to_the_next_conduction_band_eV": 0.26, "hole_mass_mₑ": 0.87, "hole_masses_by_direction_mₑ": {"at 10° from [101]": 0.47, "at 19° from [110]": 1.1, "at 18° from [1−1−1]": 2.6}, "hole_density_of_states_mass_mₑ": 1.9, "effective_density_of_valence_states_at_300_K_per_cm3": 6.4e+19, "valence_top_at": "zone-boundary point k = (0.5, 0, −0.5)", "distance_to_the_next_valence_band_eV": 0.09}, "structure": {"cell": {"a": 5.551, "b": 7.295, "c": 7.815, "alpha": 112.77, "beta": 98.75, "gamma": 100.02}, "sites": [["Cu", "2i", 0.325, 0.3072, 0.1067], ["Au", "2i", 0.1361, 0.2778, 0.6357], ["Se", "1a", 0, 0, 0], ["Se", "2i", 0.1625, -0.0016, 0.3367], ["Se", "2i", 0.2173, 0.5306, 0.9759], ["Se", "2i", 0.3756, 0.5803, 0.6047]], "relaxed_in": "r²SCAN+rVV10", "starting_structure": "a calculated one from the Alexandria database"}, "ground_state": {"method": "r²SCAN+rVV10", "program": "dft", "energy_above_hull_meV_per_atom": 143, "magnetic_order": "none"}, "notes_on_the_results": {"notes": ["The gap of these bands, 0.33 eV, is well under HSE06's with spin–orbit coupling, 0.81, so their edges may be other states than the real ones, or have other shapes."], "on_the_method": {"known_error": "These bands' gap is far from HSE06's, which our tests don't cover, and a light band's mass can then be off by a factor of two or more."}}, "run_times": {"this_property": ["r²SCAN+rVV10 single point with band energies, 6 runs (11 atoms, 96 k-points): from 8 s (bands at 2 k-points) to 24 s (bands at 320 k-points) on 16 vCPUs (AMD EPYC), summing to 1.8 min.", "BoltzTraP2, band interpolation and Boltzmann transport (11 atoms, 6 bands, 606 irreducible k-points): 9 s on 4 vCPUs (AMD EPYC).", "Together these used 29 vCPU-minutes."]}}